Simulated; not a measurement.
{"formula": "Ti2CS", "space_group": "P6_3/mmc", "property": "sound speeds, the Debye temperature, and rough estimates of the thermal conductivity", "method": {"name": "Christoffel's equation for sound, starting from the crystal as relaxed in vdW-DF3-opt2", "program": "VASP 6.6.1", "run_in": "vdW-DF3-opt2", "by_quantity": ["Debye temperature, longitudinal speed of sound, transverse speed of sound: vdW-DF3-opt2, from the elastic constants"], "in_general": "The elastic constants, from strained cells in the ground state's own method, give the speeds and the Debye temperature. Cahill's model gives the conductivity of a glass, and Slack's formula a rough one for the crystal, with no scattering calculated and the anharmonicity guessed from Poisson's ratio. In our test on 51 measured crystals, with r²SCAN's elastic constants, Slack's was typically off by a factor of 2.6, either way. The ground state's own program gives the stresses. Our own scripts fit the elastic constants to them, and apply the published formulas."}, "structure": {"cell": {"a": 3.184, "c": 11.201}, "sites": [["Ti", "4f", "1/3", "2/3", 0.5994], ["C", "2a", 0, 0, 0], ["S", "2c", "1/3", "2/3", 0.25]], "relaxed_in": "vdW-DF3-opt2", "starting_structure": "a measured one from the Crystallography Open Database"}, "values": {"longitudinal_sound_speed_of_a_polycrystal_in_km/s": 8.93, "shear_sound_speed_of_a_polycrystal_in_km/s": 5.45, "Debye_mean_of_the_sound_speeds_in_km/s": 6.0, "highest_sound_speed_in_any_direction_in_km/s": 9.28, "lowest_sound_speed_in_any_direction_in_km/s": 5.08, "acoustic_impedance_of_a_polycrystal_in_MRayl": 42.2, "Debye_temperature_from_the_elastic_constants_in_K": 774, "least_lattice_thermal_conductivity_at_300_K_by_Cahill's_model_in_W/(m_K)": 1.47, "lattice_thermal_conductivity_at_300_K_by_Slack's_formula_in_W/(m_K)": null}, "notes_on_the_results": {"notes": ["Sound, from the elastic constants by VASP's vdW-DF3-opt2: in a polycrystal 8.93 km/s lengthwise and 5.45 in shear, from a bulk modulus of 190 GPa, a shear modulus of 140 GPa and a density of 4.72 g/cm³. Its acoustic impedance is 42.2 MRayl.", "The three waves' speeds in km/s are 8.56, 6.03 and 5.08 along a; 8.84, 6.03 and 6.03 along c. Over all directions they range from 5.08 to 9.28.", "Debye temperature: 774 K, from a mean speed of 6.00 km/s, which is over the single crystal's directions and weights the slowest waves most.", "Cahill's model gives 1.47 W/(m K) at 300 K for the conductivity that its lattice would have as a glass, which is roughly the least that it could have.", "In vdW-DF3-opt2 it is a metal, whose electrons carry and scatter heat, so Slack's estimate is left out."]}, "run_times": {"this_calculation": ["The learned potential PET-OMat, finite-difference Hessian to precondition DFT's relaxation, 4 runs (8 atoms): 10 to 11 s each on 4 vCPUs (Intel Xeon), summing to 41 s.", "VASP, vdW-DF3-opt2 relaxation in a fixed cell for the elastic constants, 4 runs (8 atoms, 2,646 k-points, 3 steps): 8.5 to 28 min each on 16 vCPUs, summing to 74 min.", "Together these used 20 vCPU-hours."]}}